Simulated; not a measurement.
{"formula": "HfVO4", "space_group": "C2/m", "property": "surface energy and band edges", "of": {"face": "(0 1 0)", "termination": "HfVO4, with HfVO4 at 1.93 Å beneath it as cut"}, "method": {"name": "r²SCAN+U (U = 1 eV on V) on a slab, with HSE06 for the band edges that are marked so", "program": "dft", "known_error": "Magnets with a gap are untested, and on ten faces of other crystals ionisation energies were on average 0.8 eV too low in r²SCAN and 0.4 eV off in HSE06, and up to 1.7 and 1.1 too low. No slab in those tests had a U."}, "notes": ["The slab was started in the crystal's magnetic order, and no other was tried at the face.", "The band edges are the crystal's own, and leave out the face's states in the gap.", "The moments are sizes, for each element's outermost atoms, however deep those lie. Each is within a sphere whose radius is about 0.4 of its atom's shortest bond, so a change in that bond at the face changes the value by that alone.", "The cut breaks 5.0 Hf–O (2.02 Å) and 5.0 V–O (2.01 Å) bonds per nm², for the two new faces together.", "The slab is bare and stoichiometric. A learned potential (PET-OMat) chose its cut and starting positions, from which r²SCAN+U relaxed it, with its middle held. A reconstruction may have been missed.", "The values leave out spin–orbit coupling.", "The remaining notes are on the crystal's structure and ground state.", "r²SCAN+U can choose the wrong magnetic order, or give one to a crystal that really has none.", "A U can give moments to a compound with one d electron that really has none, as it does the metal SrVO₃, and VO₂, whose ions really pair."], "caution": "Some of these results are doubtful; see the notes after them.", "structure": {"cell": {"a": 12.716, "b": 3.86, "c": 6.651, "beta": 107.37}, "sites": [["Hf", "4i", 0.105, 0, 0.2097], ["V", "4i", 0.1952, 0, 0.7931], ["O", "4i", 0.0605, 0, 0.8788], ["O", "4i", 0.1287, 0, 0.5346], ["O", "4i", 0.265, 0, 0.1409], ["O", "4i", 0.3465, 0, 0.7681]], "relaxed_in": "r²SCAN+U (U = 1 eV on V)", "starting_structure": "a calculated one from the Alexandria database", "slab": {"atoms": 108, "thickness_A": 17.4, "surface_cell": {"a": 6.65, "b": 12.47, "gamma": 76.8}}}, "values": {"surface_energy_J_per_m2": 1.05, "ionisation_energy_eV": 5.59, "electron_affinity_eV": 4.15, "ionisation_energy_hse06_eV": 6.66, "electron_affinity_hse06_eV": 3.62, "gap_at_face_eV": 1.15, "filled_surface_states_above_valence_top_eV": 0.29, "tensile_surface_stress_averaged_over_directions_N_per_m": 2.0, "outer_atoms_move_out_from_slab_middle_A": {"Hf": -0.05, "V": -0.12, "O": {"least": -0.09, "greatest": 0.28}}, "moment_within_spheres_of_topmost_atoms_μB": {"V": 0.72}, "their_moment_within_spheres_in_the_crystal_μB": {"V": 0.74}}, "ground_state": {"method": "r²SCAN+U", "program": "dft", "energy_above_hull_meV_per_atom": 48, "magnetic_order": "ferromagnetic", "kind_of_order_is_decided_in_this_method": false}, "notes_on_the_results": {"notes": ["In HSE06 the crystal and the slab may have their open shells in different states, so its band edges are less sure.", "In the slab's middle, the orbitals that have a U started from the crystal's own filling. Near its faces they went on from a thinner slab's, which had started from that too. The free atoms were slightly shaken. Some or all of the outer V ions ended in another filling than the crystal's. The outer ions' other fillings weren't searched, and one may lie lower.", "The remaining notes are on the crystal's structure and ground state.", "The magnetic order is undecided, since the lowest states are too close to rank with confidence.", "The gap depends on the order: in r²SCAN+U and on the same k-points, another state, with opposed spins and no net moment, has a gap that is 0.19 eV wider."]}, "run_times": {"this_property": ["The learned potential PET-OMat, first guess at the structure, which DFT may not use (12 atoms): 13 s on 4 vCPUs (AMD EPYC).", "The learned potential PET-OMat, screening and relaxations of candidate slabs, 3 runs (at most 96 atoms): from 47 s (1 face) to 4.3 min (13 faces) on 16 vCPUs (Intel Xeon), summing to 6.0 min.", "r²SCAN+U relaxation in a fixed cell, 12 runs (spin-polarised): from 25 s (12 atoms, 104 k-points, 7 steps) to 5.4 min (108 atoms, 6 k-points, cell with vacuum, 7 steps) on 16 vCPUs, summing to 21 min.", "r²SCAN+U single point, 4 runs (spin-polarised): from 20 s (24 atoms, 8 k-points, cell with vacuum) to 29 s (12 atoms, 112 k-points) on 4 vCPUs (AMD EPYC), summing to 99 s.", "r²SCAN+U single point, 14 runs (spin-polarised): from 13 s (12 atoms, 104 k-points) to 2.5 min (108 atoms, 8 k-points, cell with vacuum) on 16 vCPUs (AMD EPYC), summing to 12 min.", "r²SCAN+U single point with band energies, 4 runs (spin-polarised, cell with vacuum): from 2.0 min (36 atoms, 24 k-points, bands at 35 k-points) to 5.5 min (108 atoms, 8 k-points, bands at 17 k-points) on 16 vCPUs (AMD EPYC), summing to 13 min.", "r²SCAN+U single point with band energies (12 atoms, 72 k-points, bands at 1 k-point, spin-polarised): 17 s on 4 vCPUs (AMD EPYC).", "HSE06 single point with band energies (12 atoms, 72 k-points, bands at 3 k-points, spin-polarised): 80 s on 16 vCPUs (Intel Xeon).", "HSE06 single point, 3 runs (spin-polarised, cell with vacuum): from 14 min (24 atoms, 8 k-points) to 36 min (24 atoms, 15 k-points) on 16 vCPUs (AMD EPYC), summing to 71 min.", "HSE06 single point (72 atoms, 2 k-points, spin-polarised, cell with vacuum): 27 min on 32 vCPUs (AMD EPYC).", "Together these used 47 vCPU-hours.", "These runs were for 4 cuts of its faces together."]}}